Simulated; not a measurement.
{"formula": "Sr2BiNiO6", "space_group": "P2_1/c", "property": "magnetic ground state among collinear orders", "method": {"name": "r²SCAN+U (U = 2.4 eV on Ni)", "program": "dft", "known_error": "On oxides and halides with a U in our tests, it told rightly whether a magnet has a net moment or is an antiferromagnet in 158 of 184, missed measured ordered moments by 0.3 μB on average, and gave an order to 10 of 11 that really have none. Its competing phases and elements may have used any of our builds. Put on one zero, their energies agreed within 0.13 meV per atom in nine of ten, but about one magnetic run in fifty ended in another state."}, "notes": ["The moments are spins alone, and a site's is that within a sphere whose radius is about 0.4 of its atom's shortest bond.", "A label such as O2 counts that element's sites, in the structure's order.", "The values with spin–orbit coupling rest on a further run, with no atom moved and the spins started along c. All the others leave it out.", "The polarisation is averaged over about 0.1 eV."], "caution": "Some of these results are doubtful; see the notes after them.", "structure": {"cell": {"a": 5.609, "b": 5.583, "c": 9.873, "beta": 123.05}, "sites": [["Sr", "4e", 0.2645, 0.0285, 0.7538], ["Bi", "2a", 0, 0, 0], ["Ni", "2d", 0.5, 0, 0.5], ["O", "4e", 0.1843, 0.0053, 0.2464], ["O", "4e", 0.2651, 0.7047, 0.0365], ["O", "4e", 0.3323, 0.2264, 0.0347]], "relaxed_in": "r²SCAN+U (U = 2.4 eV on Ni)", "starting_structure": "a calculated one from the Alexandria database"}, "values": {"magnetic_order": "ferromagnetic", "kind_of_order_is_decided_in_this_method": true, "net_moment_μB_per_formula_unit": 1.0, "magnetisation_T": 0.09, "site_moments_μB": {"Ni": 1.12, "O2": -0.04, "O3": -0.04}, "spin_polarisation_at_fermi_level_percent": 100, "whole_band_gap_of_the_insulating_spin_eV": 1.48, "with_spin_orbit": {"sizes_of_spin_moments_μB": {"Ni": 1.12}, "net_spin_moment_μB_per_formula_unit": 1.0}, "without_it_on_the_same_k_points": {"sizes_of_spin_moments_μB": {"Ni": 1.12}, "net_spin_moment_μB_per_formula_unit": 1.0}, "list_of_orders": [{"order": "parallel spins", "energy_meV_per_magnetic_atom": 0}, {"order": "spins opposed in none of the Ni–Ni pairs at 5.58 Å, all at 5.61 Å and half at 5.67 Å", "energy_meV_per_magnetic_atom": 6.6}, {"order": "spins opposed in all of the Ni–Ni pairs at 5.58 Å, all at 5.61 Å and half at 5.67 Å", "energy_meV_per_magnetic_atom": 8.0}, {"order": "spins opposed in all of the Ni–Ni pairs at 5.58 Å, none at 5.61 Å and half at 5.67 Å", "energy_meV_per_magnetic_atom": 9.1}]}, "ground_state": {"method": "r²SCAN+U", "program": "dft", "energy_above_hull_meV_per_atom": 57}, "notes_on_the_results": {"notes": ["By their coarse meshes of k-points, the list's energies can be several meV off.", "This is the lowest state found from nine collinear starts. The list's distances and energies, per Ni, are from rougher runs with fewer k-points, on the structure relaxed from parallel spins. With the two compared states relaxed and with the full k-points, the best other state of short period (spins opposed in all of the pairs at 5.58 Å, all at 5.61 Å and half at 5.67 Å) lies 6.9 meV per Ni higher. An order that turns over less often, as with two layers up and two down, or unevenly, as with one spin in four, lies closer to parallel spins, at +5.9 meV per Ni with the full k-points, but isn't counted as the best other state. The gap depends on the magnetic order: on the k-points of the final runs in r²SCAN+U, an order with opposed spins at +6.9 meV per Ni has a gap of about 0.6 eV, where the given order has none. The list leaves out further states, from +9.4 up.", "The electrons with a U may settle in several states, and this is the lowest that a search found in this cell. A run that starts from free atoms' orbitals, with high parallel spins, ends instead in an insulator with moments of 2.0 μB. That lies 33 meV per atom above the lowest state that a search of the orbitals finds, with both on a starting guess that a learned potential had relaxed and DFT hadn't.", "It is a half-metal, with its gap in the minority spin.", "The crystal comes out as a metal with its U, which suits insulators: a U favours moments, and an order of charges or orbitals that would open a gap can be missed."]}}